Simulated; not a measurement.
{"formula": "VAl3", "space_group": "I4/mmm", "property": "surface energy and work function", "of": {"face": "(1 0 1)", "terminations": ["Al, with Al at 0.85 Å and V at 1.70 Å beneath it as cut", "Al, with V at 0.85 Å beneath it as cut"]}, "method": {"name": "r²SCAN on a slab", "program": "dft", "known_error": "In our r²SCAN tests, work functions were 0.2 eV too low on average and up to 0.7 (37 faces of 16 crystals), and five elements' mean surface energies within 21% of measurement; compounds' are untested."}, "notes": ["The surface stress is rough: in our test on one face of a metal, it went from 0.8 to 1.9 N/m with the mesh and the thickness.", "The cut breaks 35.4 Al–Al (2.65 to 2.78 Å) and 23.6 V–Al (2.65 to 2.78 Å) bonds per nm², for the two new faces together.", "The slab's two sides differ, so its energy and stress are their means, and any pair of numbers is in the order of the terminations.", "The slab is bare and stoichiometric. A learned potential (PET-OMat) chose its cut and starting positions, from which r²SCAN relaxed it, with its middle held. A reconstruction may have been missed, and no other thickness was tried."], "caution": "The crystal's structure or ground state is in some doubt; see the notes after the results.", "values": {"mean_surface_energy_J_per_m2": 2.28, "work_function_eV": [3.74, 4.35], "mean_tensile_surface_stress_averaged_over_directions_N_per_m": 1.8, "outer_atoms_move_out_from_slab_middle_A": [{"Al": -0.1}, {"Al": -0.03}]}, "structure": {"cell": {"a": 3.744, "c": 8.24}, "sites": [["V", "2a", 0, 0, 0], ["Al", "2b", 0, 0, 0.5], ["Al", "4d", 0, 0.5, 0.25]], "relaxed_in": "r²SCAN", "starting_structure": "a calculated one from the Materials Project", "slab": {"atoms": 20, "thickness_A": 17.0, "surface_cell": {"a": 3.74, "b": 4.9, "gamma": 112.5}}}, "ground_state": {"method": "r²SCAN", "program": "dft", "energy_above_hull_meV_per_atom": 0, "magnetic_order": "none"}, "notes_on_the_results": {"notes": ["Another cut of this face gives 2.03 J/m².", "The remaining notes are on the crystal's structure and ground state.", "The ground state's bands, in r²SCAN, touch or overlap only slightly, and that functional can close a real gap."]}, "run_times": {"this_property": ["The learned potential PET-OMat, first guess at the structure, which DFT may not use (4 atoms): 11 s on 4 vCPUs (AMD EPYC).", "The learned potential PET-OMat, screening and relaxations of candidate slabs, 3 runs (at most 112 atoms): from 24 s (1 face) to 94 s (13 faces) on 16 vCPUs, summing to 2.5 min.", "r²SCAN relaxation in a fixed cell, 4 runs (cell with vacuum): from 30 s (16 atoms, 100 k-points, 4 steps) to 1.7 min (40 atoms, 40 k-points, 3 steps) on 16 vCPUs (AMD EPYC), summing to 5.0 min.", "r²SCAN single point, 4 runs: from 17 s (28 atoms, 132 k-points, cell with vacuum) to 76 s (40 atoms, 96 k-points, cell with vacuum) on 16 vCPUs, summing to 2.4 min.", "r²SCAN single point, 4 runs: from 16 s (4 atoms, 3,600 k-points) to 42 s (4 atoms, 3,960 k-points) on 4 vCPUs, summing to 2.0 min.", "Together these used 2.8 vCPU-hours.", "These runs were for 4 cuts of its faces together."]}}